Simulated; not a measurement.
{"fragment": "N2H4", "formula": "H4N2", "covered_by": "acac*, 4 in the cell, or 2.3 a nm²", "abbreviations": {"acac": "acetylacetonate, C5H7O2"}, "face": "Mo(110)", "about": "Part of a network of reactions for the thermal atomic layer deposition of Mo on itself. The slab was cut from the crystal at rev-vdW-DF2's lattice (a = 3.149 Å), and is 6.7 Å thick, with its lowest 50% of atoms held. In rev-vdW-DF2's tests of this slab with Cl, CO and an adatom, a finer k-mesh than the energies' moved an energy of adsorption by up to 0.03 eV (1.5%), a wider cell (where the site was the same) by 0.02 eV (0.8%), and more held layers by 0.02 eV (0.9%), where the percentages are of those energies' mean size. ", "method": "Plane-wave PAW DFT in our DFT code. rev-vdW-DF2 made the structures and vibrations, from starts that learned potentials proposed, and r²SCAN+rVV10, optB88-vdW and RPBE are single points on those structures. optB88-vdW is close kin to rev-vdW-DF2, so their agreement shows little. RPBE has no dispersion, so it binds large fragments too weakly, to the slab and to each other. A star marks what is adsorbed. Energies are electronic, with no zero-point energy unless they say so. PET-MAD ran with D3 dispersion. The slab is Mo100, with its lowest 50 atoms held, in a cell of 1.75 nm² by 25 Å, with a dipole correction. Its k-mesh is 2×2 shifted for structures and 3×3 for energies, which are extrapolated from a Gaussian smearing of 0.2 eV. Each energy had a search for lower electronic states. rev-vdW-DF2's also tested for a magnet, and the other methods have spin only where it found one. In a bond or a structure the slab's atoms are marked (s) and the layer's (l), and z is from the slab's highest atom under the layer alone. Atoms count as bonded within 1.22 times the sum of their covalent radii plus 0.1 Å, and hollows of different stacking aren't told apart. Wavenumbers are with the slab held still, so by the reduced mass the stretch of a bond to one of its atoms is too low, by up to about half where that atom is much the lighter. The layer is held still too, so the stretch of a heavy atom's bond to one of its light atoms can be several times too low. The layer's copies are spectators, and whatever the equation names is added to them. Every structure has that same count, which stay whole on the slab but are arranged anew, and its energy is taken against the layer alone, as its own search arranged it, which needn't be the lowest way. What is added can squeeze the spectators into the rest of a small cell, which can cost more than on a wide face at this coverage. Only a metal atom that is added, bare or in a complex, may bond to spectators, and not if one of its ligands is their like. Any other bond to one counts as another species, and so as another step. Whether such a layer would form, or last at a process's temperature, isn't tested here.", "the_layer_alone_in_rev-vdW-DF2": {"copies_by_their_bonds": {"C to 1 Mo (×2); C to 2 Mo; O to 2 Mo (×2)": 3, "C to 2 Mo (×3); O to 2 Mo; O to 3 Mo": 1}}, "known_errors": ["Against 9 binding energies of H, O and small molecules on Ru, Rh and Ir, derived from measurements, the mean absolute error was 0.33 eV (29% of the mean size) in rev-vdW-DF2, 0.49 (43%) in r²SCAN+rVV10, 0.33 (29%) in optB88-vdW and 0.29 (25%) in RPBE. In rev-vdW-DF2, all of them were too strong. RPBE's error is mostly that of NH₃ and two alkanes, which it binds too weakly or not at all. In rev-vdW-DF2, 7 differences between them of over 0.2 eV (0.61 on average) were 25% off, and 100% had the right sign. So rev-vdW-DF2 missed our pass mark (0.2 eV and 25%, with differences under 50% off and 85% right in sign). Trends between faces are barely tested. No measured case had a halogen, a precursor or a large ligand, or was on Mo or a compound.", "That check is of clean faces. Among spectators only two values were checked, water's binding among O on Ru and CO's barrier to burning among O on Rh (with 0.44 of a layer, against the measured 0.5), and the mean absolute error was 0.18 eV (20% of the mean size) in rev-vdW-DF2, 0.33 (37%) in r²SCAN+rVV10, 0.18 (21%) in optB88-vdW and 0.27 (30%) in RPBE. These are too few for a pass.", "A lower arrangement may exist. A fragment that is no step's reactant has seldom had such a start.", "Of 161 random states and tops on covered faces, a search twice as long from another seed found one lower by over 0.1 eV for 29 (18%), by 1.12 eV at most, and only a higher one for 25. It found one for 1 of the 2 that had none.", "In 14 random cases with no spin in the narrower cells, VASP's r²SCAN+rVV10 gave the saddles' heights over their two ends within 0.008 eV of this program's on average (1.0% of their mean size), and 0.04 eV at worst."], "search": "The learned potential PET-MAD relaxed 73 starts, and then 32 changes to the lowest. Another learned potential relaxed the lowest again. DFT relaxed 5 of the proposed structures. The given state is from one that was taken from the path of a step.", "reaction": "N2H4(g) → N2H4*", "its_energy_eV": {"covered": {"rev-vdW-DF2": -1.75, "r²SCAN+rVV10": -1.83, "optB88-vdW": -1.81, "RPBE": -0.59, "range": "1.24 eV, 83% of their mean size (0.08 eV without RPBE)", "signs": "agree"}, "clean": {"rev-vdW-DF2": -1.73, "r²SCAN+rVV10": -1.88, "optB88-vdW": -1.71, "RPBE": -0.91}}, "rise_from_the_clean_face_eV": {"rev-vdW-DF2": -0.02, "r²SCAN+rVV10": 0.04, "optB88-vdW": -0.09, "RPBE": 0.32, "range": "0.41 eV, 349% of their mean size (0.13 eV without RPBE)", "signs": "differ"}, "in_rev-vdW-DF2": {"bonded": "N to 1 Mo (×2)", "bonded_on_the_clean_face": "N to 1 Mo (×2)", "bonds_to_the_slab_Å": {"N1–Mo(s)": [2.29], "N4–Mo(s)": [2.27]}, "own_bonds_Å": {"N1–H2": 1.04, "N1–H3": 1.03, "N1–N4": 1.46, "N4–H5": 1.03, "N4–H6": 1.04}, "bader_charge_e": 0.13, "bader_charges_e": {"N1": -0.75, "H2": 0.45, "H3": 0.37, "N4": -0.76, "H5": 0.38, "H6": 0.44}, "work_function_eV": {"the_layer_alone": 3.74, "with_it": 3.4}, "wavenumbers_cm-1": "178 234 242 321 390 582 606 902 1122 1160 1170 1372 1511 1540 3091 3143 3356 3362", "to_the_nearest_spectators_Å": ["H2–O(l) 1.78", "H6–O(l) 1.82", "H3–H(l) 1.90"], "structure_Å": "N1 0.00 0.00 2.09; H2 1.01 0.09 2.34; H3 -0.49 -0.56 2.80; N4 -0.55 1.36 2.08; H5 -0.03 1.96 2.74; H6 -1.54 1.28 2.37; Mo(s) 0.13 -0.71 -0.08; Mo(s) -0.69 1.93 -0.10; O(l) 2.48 0.74 1.59; O(l) -2.98 0.46 1.62; H(l) -0.67 -2.43 3.12"}, "notes": ["Some of the clean face's values are from a cell of another width."], "run_times": ["a search for a fragment's layers with the learned potential PET-MAD (212 atoms): 4,289 s on 16 vCPUs (AMD EPYC).", "anneals by molecular dynamics, and relaxations with a learned potential, and not DFT (156 atoms): 136 s on one shared H100.", "relaxations with a learned potential, and not DFT, 2 runs (156 to 162 atoms): 1 to 3 s each on one shared H100.", "rev-vdW-DF2 relaxation of a slab in our DFT code, 9 runs (156 to 162 atoms): 89 to 811 s each on 16 vCPUs (AMD EPYC, Intel Xeon).", "a run of our DFT code that needed more memory, 3 runs (156 to 162 atoms): 304 to 346 s each on 16 vCPUs (AMD EPYC).", "rev-vdW-DF2 single point on a slab in our DFT code, with a search for lower electronic states, 3 runs (156 to 162 atoms): 299 to 485 s each on 32 vCPUs (AMD EPYC).", "a search for a fragment's poses with the learned potential PET-MAD (106 atoms): 119 s on 16 vCPUs (AMD EPYC).", "a search for a fragment's poses among spectators with the learned potential PET-MAD (162 atoms): 1,137 s on 16 vCPUs (Intel Xeon).", "r²SCAN+rVV10 single point on a slab in our DFT code, with a search for lower electronic states, 2 runs (156 to 162 atoms): 297 to 420 s each on 16 vCPUs (AMD EPYC).", "optB88-vdW single point on a slab in our DFT code, with a search for lower electronic states, 2 runs (156 to 162 atoms): 179 to 358 s each on 16 vCPUs (AMD EPYC, Intel Xeon).", "RPBE single point on a slab in our DFT code, with a search for lower electronic states, 2 runs (156 to 162 atoms): 149 to 197 s each on 16 vCPUs (AMD EPYC, Intel Xeon).", "rev-vdW-DF2 single point on a slab in our DFT code, with a search for lower electronic states (156 atoms): 78 s on 16 vCPUs (AMD EPYC).", "rev-vdW-DF2 force constants of an adsorbate by finite differences in our DFT code (162 atoms): 1,472 s on 16 vCPUs (AMD EPYC)."]}